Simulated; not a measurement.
{"formula": "Ba3SrCa3", "space_group": "P6/mmm", "property": "orbital make-up of the electronic states", "method": {"name": "r²SCAN, with Löwdin's projections of the states", "program": "our DFT code", "known_error": "In our tests on 61 crystals, our DFT code and VASP agreed within 0.05 eV on a centre and 1 point on a share nine times in ten, but another choice of orbitals often changes a share by 10 to 60% of itself, and typically moves a centre by 0.1 eV, or by 0.3 for an early metal's d and 0.7 for a metal's p."}, "notes": ["Our DFT code projects the states on free atoms' orbitals, made orthogonal by Löwdin's method, and our own script averages over energy, so counts and shares are approximate.", "A shell's centre is the mean energy of the middle 80% of its filled states, over all its element's atoms, and its marks are the means around their 10% and 90% points. Its count includes its share of the bonds, so a formally empty shell has one too.", "Energies are from the Fermi level, and states are counted down to −17 eV. A shell may have gaps between its marks, so its centre is a mean and needn't be a level. Weight in a distant band can pull a mark far out, and the centre too.", "Densities of states are of both spins, and are converged to about 5%, except beside narrow peaks and in dips. Those at the Fermi level are averaged over about 0.1 eV, so beside a steep edge they take in its tail.", "The rest of the states lies in shells that aren't named, such as most elements' outer s, or in no orbital, as between the atoms. Most metals' empty p shells aren't projected on, so their neighbours' counts and shares take in part of that weight.", "The empty d shells of Ba, Sr and Ca are projected on for the shares, and not for the counts.", "The d shells of Ba, Sr and Ca are wide enough to take in part of the neighbours' states, so their weight at the Fermi level can be too high.", "These states are calculated without spin–orbit coupling, which would split Ba 5p."], "caution": "The crystal's structure or ground state is in some doubt; see the notes after the results.", "structure": {"cell": {"a": 7.652, "c": 15.611}, "sites": [["Ba", "2c", "1/3", "2/3", 0], ["Ba", "2d", "1/3", "2/3", 0.5], ["Ba", "2e", 0, 0, 0.1237], ["Sr", "2e", 0, 0, 0.3774], ["Ca", "6i", 0.5, 0, 0.2544]], "relaxed_in": "r²SCAN", "starting_structure": "a calculated one from the Alexandria database"}, "values": {"filled_shells": {"Ba 5p": {"electrons_per_atom": 6.0, "centre_eV": -14.74, "lower_mark_eV": -14.9, "upper_mark_eV": -14.5}}, "states_at_the_fermi_level_per_eV_per_atom": 0.85, "mean_states_per_eV_per_atom_in_ranges_from_the_fermi_level": {"−1.5 to 0 eV": 0.92, "−0.3 to 0 eV": 0.95, "0 to 0.3 eV": 0.98, "0 to 1.5 eV": 1.91}, "shares_at_the_fermi_level_percent": {"Ba 5d": 42, "Ca 3d": 25, "Sr 4d": 9, "the rest": 24}, "states_at_the_fermi_level_per_eV_per_atom_of_its_element": {"Ba 5d": 0.82, "Sr 4d": 0.56, "Ca 3d": 0.5}}, "ground_state": {"method": "r²SCAN", "program": "our DFT code", "energy_above_hull_meV_per_atom": 20, "magnetic_order": "ferrimagnetic", "kind_of_order_is_decided_in_this_method": false}, "notes_on_the_results": {"notes": ["Within 1.5 eV of the Fermi level the density of states, per eV and atom and averaged over about 0.1 eV, is highest (2.53) at +0.80 eV. Within 1.5 eV of the Fermi level it is lowest (0.55) at the lower end of that range.", "The remaining notes are on the crystal's structure and ground state.", "DFT often gives a metal weak moments that the real one lacks, so this one's may not be real."]}, "run_times": {"this_property": ["Our DFT code, r²SCAN single point with density of states, 4 runs (14 atoms, 500-point k-mesh for the density of states, spin-polarised): from 4.5 min (108 k-points) to 21 min (256 k-points) on 16 vCPUs (AMD EPYC), summing to 50 min.", "Of these, the runs added for the analysis of the shells (methods run: r²SCAN) used 6.8 vCPU-hours.", "Of these, the runs added for the analysis of the Fermi level (methods run: r²SCAN) used 6.6 vCPU-hours.", "A calculation may also rest on runs that weren't added for it."]}}